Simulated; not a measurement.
{"formula": "TlS", "space_group": "I4/mcm", "property": "the gap in a hybrid whose exact exchange follows the crystal's screening at every distance", "method": {"name": "a range-separated dielectric-dependent hybrid, starting from the crystal as relaxed in r²SCAN+rVV10", "program": "dft", "run_in": "DD-RSH-CAM with spin–orbit coupling", "in_general": "DD-RSH-CAM (Chen et al., 2018, Phys. Rev. Materials 2, 073803) has full exact exchange at short range, and at long range a share 1/ε∞, by r²SCAN. Elements beyond Ni bring spin–orbit coupling, except beside some lanthanides. Zero-point motion is omitted. On 37 semiconductors without O or Cu, at measured cells, its mean error was 0.16 eV, and plain HSE06's 0.22. Many oxides' gaps are 0.5 to 1 eV too wide. The DFT code gives the permittivity, the screening and the levels. Our own scripts fit the range, and find the band edges, taking levels between the k-mesh's points from a like hybrid of shorter range."}, "values": {"band_gap_by_DD-RSH-CAM_in_eV": 1.16, "excess_of_the_least_direct_gap_over_the_band_gap_by_DD-RSH-CAM_in_eV": 0.17, "electronic_permittivity_by_r²SCAN": 8.53, "inverse_range_of_the_screening_in_Å⁻¹": 1.22}, "structure": {"cell": {"a": 7.761, "c": 6.855}, "sites": [["Tl", "4a", 0, 0, 0.25], ["Tl", "4b", 0, 0.5, 0.25], ["S", "8h", 0.1745, 0.6745, 0]], "relaxed_in": "r²SCAN+rVV10", "starting_structure": "a measured one from the Crystallography Open Database"}, "notes_on_the_results": {"notes": ["The DFT code calculated the crystal as relaxed in r²SCAN+rVV10, with no atom moved, and made its orbitals self-consistent in the dielectric-dependent hybrid DD-RSH-CAM. Here its share of exact exchange falls from 100% at short range to 11.7% at long range, and the rest is PBE's. The share is half way down when two electrons are 0.39 Å apart.", "The share at long range is the inverse of the electronic permittivity, which by perturbation theory in r²SCAN is 8.53, the mean of the principal values 7.92, 7.92 and 9.77.", "The inverse range, μ = 1.22 Å⁻¹, is fitted to the screening, as calculated at 854 wavevectors in the random-phase approximation on r²SCAN's bands.", "Band gap in DD-RSH-CAM, with spin–orbit coupling: 1.16 eV, indirect, from the zone-boundary point k = (1, 0, 0) to a point near k = (0.5, 0.5, 0.26). The least direct gap is 1.33 eV, at the zone-boundary point k = (1, 0, 0). Without the coupling the band gap is 1.19 eV. The change that the coupling makes was found on a coarser k-mesh. Here k is in the reciprocal axes of the conventional cell."]}, "run_times": {"this_calculation": ["r²SCAN DFPT permittivity and Born charges with their ground state (8 atoms, 5×5×5 k-mesh, 6×6×6 k-mesh for the field's response in a reduced basis, 10×10×10 k-mesh for the sum of the electric susceptibility): 58 s on 16 vCPUs (Intel Xeon).", "RPA@r²SCAN dielectric matrix at one q-point with its ground state (8 atoms, 3 k-points, 861 empty bands, 150 eV screening cutoff): 33 s on 16 vCPUs (Intel Xeon).", "DD-RSH-CAM single point, 2 runs (8 atoms): 19 s (4×4×4 k-mesh) and 22 s (5×5×5 k-mesh) on 16 vCPUs.", "DD-RSH-CAM's screened stand-in single point with band energies, 2 runs (8 atoms): 30 s (4×4×4 k-mesh, bands at 3 k-points) and 71 s (5×5×5 k-mesh, bands at 5 k-points) on 16 vCPUs.", "r²SCAN+SOC single point with band energies (8 atoms, 4×4×4 k-mesh, with a search for the band edges over many further k-points): 34 s on 16 vCPUs (AMD EPYC).", "DD-RSH-CAM+SOC single point (8 atoms, 4×4×4 k-mesh): 2.1 min on 16 vCPUs (Intel Xeon).", "DD-RSH-CAM's screened stand-in+SOC single point with band energies (8 atoms, 4×4×4 k-mesh, bands at 1 k-point): 2.2 min on 16 vCPUs (AMD EPYC).", "Together these used 2.4 vCPU-hours."]}}